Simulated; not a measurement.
{"material": "amorphous Al₆₉La₂₆Si₅ oxide", "family": "amorphous high-κ oxides", "design": {"base": "Al", "second": "La", "second_percent": 26, "third": "Si", "third_percent": 5, "fourth": null, "fourth_percent": 0, "nitrogen": 0}, "nominal_atomic_percent": {"Al": 27.33, "La": 10.3, "O": 60.4, "Si": 1.98}, "method": "The learned potential PET-MAD-S 1.6 cooled 6 melts of about 101 atoms (starting temperature 3400 to 4000 K) at 74 to 87 K/ps, with its pressure corrected to DFT's, to 45% of their starting temperature, and then to 300 K in a few ps. r²SCAN+rVV10 then relaxed each glass's atoms and volume at 0 K. Springs kept the hot anions from pairing. So fast a quench leaves more disorder than a real glass has, and the composition may really crystallise or unmix. VASP then calculated the cells in r²SCAN+rVV10 at one k-point, without spin. A cell counts as relaxed if no force is over 0.15 eV/Å. A learned potential proposes how the ions follow a strain or a field, and directions in which it slides are pinned. That can leave one cell's modulus a fifth too high. The moduli are Voigt's averages, an upper bound. Neighbours are counted within 1.32 times the cation's usual distance to its three nearest anions, and their means are over the cations. The mean bond length averages each kind of bond's median. The formation energy is from the elements' crystals and molecules, whose runs had their own cutoff and k-meshes, with no correction. ε∞ and the Born charges are plain r²SCAN's. The spectrum is VASP's r²SCAN+U, with a U of 3 eV on La's 4f shell, in Dudarev's form. It is of independent electrons on a 2×2×2 mesh, with the empty bands raised by HSE06's shift from r²SCAN+U's levels. Tauc's line is fitted where α is 30,000 to 200,000 per cm, and no gap is given where it ends well below the cells' lowest transitions. The index is at 633 nm, from ε∞ in a finite field, with that spectrum's dispersion.", "check_against_measurements": {"summary": "Against measurements on dense films and bulk glasses of oxides and oxynitrides, this method's mean error, and its root-mean-square error in a change, were: density 1% low and 5% (45 cases); Young's modulus 18% low and 21% (29 cases); index 1% high and 3% (34 cases); dielectric constant κ 3% low and 37% (76 cases); Tauc gap 13% low and 23% (31 cases, and 1 with no value). Over amorphous materials of all sorts, they were 1% high and 2% for 50 bond lengths, and 1% high and 13% for 53 coordination numbers. No formation energy or thermal conductivity was compared. Those cases had no U on La, so the Tauc gap and the index with it haven't been compared with measurements.", "properties": {"density": {"bar": "met", "least_change_taken_as_resolved": "12%"}, "Young's modulus": {"bar": "missed, with an error in a change of 21% (23% among films), against a bar of 11% and 64% for predicting no change", "least_change_taken_as_resolved": "26%"}, "refractive index": {"bar": "missed, with an error in a change of 4.1% among films, against a bar of 3.5% and 19% for predicting no change", "least_change_taken_as_resolved": "7%"}, "dielectric constant κ": {"bar": "missed, with an error in a change of 37% (45% among films), against a bar of 15% and 90% for predicting no change", "least_change_taken_as_resolved": "57%"}, "Tauc gap": {"bar": "missed, with an error in a change of 23%, against a bar of 9% and 39% for predicting no change", "least_change_taken_as_resolved": "26%"}, "mean bond length": {"bar": "missed, with an error in a change of 2.7% among films, against a bar of 2% and 22% for predicting no change", "least_change_taken_as_resolved": "4%"}, "mean coordination number": {"bar": "missed, with an error in a change of 13% (15% among films), against a bar of 10% and 69% for predicting no change", "least_change_taken_as_resolved": "17%"}}}, "density_g_per_cm3": {"mean": 4.2, "standard_error": 0.058, "cells": 6}, "youngs_modulus_gpa": {"mean": 119.416, "standard_error": 4.673, "cells": 6}, "refractive_index": {"mean": 1.792, "standard_error": 0.01, "cells": 4}, "static_dielectric_constant": {"mean": 13.355, "standard_error": 0.97, "cells": 4}, "tauc_gap_ev": {"mean": 5.901, "standard_error": 0.087, "cells": 4}, "mean_coordination": {"mean": 5.229, "standard_error": 0.07, "cells": 6}, "mean_bond_length_angstrom": {"mean": 2.064, "standard_error": 0.008, "cells": 6}, "formation_energy_ev_per_atom": {"mean": -3.374, "standard_error": 0.008, "cells": 6}, "reuss_lower_bound_on_youngs_modulus_gpa": 112.944, "neighbours": {"Al": {"O": {"number": 4.464, "median_distance_angstrom": 1.794}}, "La": {"O": {"number": 7.516, "median_distance_angstrom": 2.538}}, "O": {"Al": {"number": 2.025, "median_distance_angstrom": 1.794}, "La": {"number": 1.273, "median_distance_angstrom": 2.538}, "Si": {"number": 0.131, "median_distance_angstrom": 1.633}}, "Si": {"O": {"number": 4.0, "median_distance_angstrom": 1.633}}}, "spectrum": {"note": "Near and below the gap it includes the defect states that so fast a quench leaves.", "photon_energy_ev": [4.9, 5.4, 5.9, 6.4, 6.9, 7.4, 7.9, 8.4, 8.9], "epsilon_2": [0.0, 0.002, 0.043, 0.169, 0.514, 1.067, 1.872, 2.694, 3.261]}, "notes_on_the_results": {"remarks": ["HSE06's highest filled and lowest empty levels at Γ, which may be a defect's, lie 5.35, 5.83, 5.22, 5.02 eV apart in the cells. It puts the six levels on each side of the gap 1.14 eV further apart, on average, than r²SCAN+U does.", "Tauc's line is fitted to the cells' mean r²SCAN+U spectrum of independent electrons, raised by that much, where α is 30,000 to 200,000 cm⁻¹. α first reaches 10,000 cm⁻¹ at 6.10 eV and 100,000 cm⁻¹ at 7.00 eV.", "The cells' own indices are 1.783, 1.815, 1.768, 1.800, and those cells' mean density is 4.234 g/cm³."]}, "run_times": ["melt and quench on the learned potential PET-MAD-S 1.6 (with VASP's single points, to correct its pressure), 6 runs (101 atoms): 7,630 to 7,749 s each on 4 vCPUs (AMD EPYC).", "r²SCAN+rVV10 relaxation in VASP, 6 runs (101 atoms): 283 to 1,018 s each on 16 vCPUs (AMD EPYC, Intel Xeon).", "r²SCAN response to a field in VASP, 4 runs (101 atoms): 1,246 to 2,435 s each on 16 vCPUs (AMD EPYC, Intel Xeon).", "r²SCAN+rVV10 force constants in VASP, 4 runs (101 atoms): 632 to 1,059 s each on 16 vCPUs (AMD EPYC, Intel Xeon).", "r²SCAN+rVV10 elastic constants in VASP, 6 runs (101 atoms): 897 to 1,578 s each on 16 vCPUs (AMD EPYC, Intel Xeon).", "HSE06 levels in VASP, 4 runs (101 atoms): 150 to 358 s each on 16 vCPUs (AMD EPYC, Intel Xeon).", "r²SCAN+U levels in VASP, 4 runs (101 atoms): 184 to 248 s each on 4 vCPUs (AMD EPYC).", "r²SCAN+U optical spectrum in VASP, 4 runs (101 atoms): 646 to 926 s each on 16 vCPUs (AMD EPYC, Intel Xeon)."]}